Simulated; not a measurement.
{"formula": "Sc2W3Si4", "space_group": "P2_1/c", "property": "plasma frequency and Fermi velocity", "method": {"name": "r²SCAN", "program": "The DFT code and BoltzTraP2 26.3.1", "known_error": "In our tests on 28 metals, its plasma frequencies missed the measured ones by 13% in the median and were mostly too high, most of all in the magnets Fe and FeSn, at 1.7 and 2.6 times the measured."}, "notes": ["BoltzTraP2 interpolated the bands from 1526 irreducible k-points. The sums over the Fermi surface are at 300 K, without spin–orbit coupling. The plasma frequency is Drude's, unscreened. All electrons are taken to have one mean free path λ, which isn't calculated. Correlations that make electrons heavier are left out."], "caution": "The crystal's structure or ground state is in some doubt; see the notes after the results.", "structure": {"cell": {"a": 6.671, "b": 6.749, "c": 6.551, "beta": 108.74}, "sites": [["Sc", "4e", 0.3094, 0.1705, 0.439], ["W", "2a", 0, 0, 0], ["W", "4e", 0.2525, 0.6636, 0.2532], ["Si", "4e", 0.0027, 0.1312, 0.6284], ["Si", "4e", 0.4152, 0.5396, 0.6404]], "relaxed_in": "r²SCAN", "starting_structure": "a calculated one from the Alexandria database"}, "values": {"plasma_frequency_eV": 1.76, "rms_fermi_velocity_1e5_m_per_s": 2.61, "resistivity_times_mean_free_path_1e-16_ohm_m2": 45.1, "lowest_plasma_frequency_eV": 1.64, "highest_plasma_frequency_eV": 1.91, "resistivity_times_mean_free_path_along_best_axis_1e-16_ohm_m2": 39.6, "resistivity_times_mean_free_path_along_worst_axis_1e-16_ohm_m2": 50.5}, "ground_state": {"method": "r²SCAN", "program": "dft", "energy_above_hull_meV_per_atom": 12, "magnetic_order": "none"}, "notes_on_the_results": {"notes": ["The plasma frequency is 1.91 eV along b, 1.72 at 4° from the normal to the bc plane and 1.64 at 4° from c, with a root mean square of 1.76. On their own k-mesh, these sums have 0.27 states per eV and atom at the Fermi level.", "The resistivity times λ is 39.6 × 10⁻¹⁶ Ω m² along b, 46.6 at 19° from a and 50.5 at 19° from the normal to the ab plane, with a harmonic mean of 45.1.", "The remaining notes are on the crystal's structure and ground state.", "The crystal lies 12 meV per atom above another structure of this formula, one from the Materials Project in space group Pnma."]}, "run_times": {"this_property": ["r²SCAN single point with band energies, 8 runs (18 atoms, 150 k-points): from 14 s (bands at 87 k-points) to 47 s (bands at 763 k-points) on 16 vCPUs (AMD EPYC), summing to 3.9 min.", "BoltzTraP2, band interpolation and Boltzmann transport, 4 runs (18 atoms, 6 bands): from 2 s (87 irreducible k-points) to 9 s (1,526 irreducible k-points) on 4 vCPUs (Intel Xeon), summing to 16 s.", "Together these used 63 vCPU-minutes."]}}